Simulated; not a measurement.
{"formula": "Cu3V(PO4)4", "space_group": "Pm", "property": "plasma frequency and Fermi velocity", "method": {"name": "r²SCAN", "program": "The DFT code and BoltzTraP2 26.3.1", "known_error": "In our tests on 28 metals, its plasma frequencies missed the measured ones by 13% in the median and were mostly too high, most of all in the magnets Fe and FeSn, at 1.7 and 2.6 times the measured."}, "notes": ["BoltzTraP2 interpolated the bands from 592 irreducible k-points. The sums over the Fermi surface are at 300 K, without spin–orbit coupling. The plasma frequency is Drude's, unscreened. All electrons are taken to have one mean free path λ, which isn't calculated. Correlations that make electrons heavier are left out.", "These are the figures of the magnetic order that is given, and can change much with that order.", "The remaining notes are on the crystal's structure and ground state.", "Without a U, r²SCAN can turn an insulating oxide or halide with moments into a metal.", "r²SCAN can give a metal moments that are too large, or that the real one lacks, and can choose the wrong order."], "caution": "Some of these results are doubtful; see the notes after them.", "values": {"plasma_frequency_eV": 0.74, "rms_fermi_velocity_1e5_m_per_s": 1.77, "resistivity_times_mean_free_path_1e-16_ohm_m2": 174, "lowest_plasma_frequency_eV": 0.02, "highest_plasma_frequency_eV": 1.06, "resistivity_times_mean_free_path_along_best_axis_1e-16_ohm_m2": 81.8, "resistivity_times_mean_free_path_along_worst_axis_1e-16_ohm_m2": null, "spin_polarisation_of_current_percent": -100}, "structure": {"cell": {"a": 4.777, "b": 5.793, "c": 9.631, "beta": 90.27}, "sites": [["Cu", "1a", 0, 0, 0], ["Cu", "1a", 0.3537, 0, 0.51], ["Cu", "1b", 0.5218, 0.5, 0.9488], ["V", "1b", 0.8923, 0.5, 0.4468], ["P", "1a", 0.547, 0, 0.8191], ["P", "1a", 0.8621, 0, 0.3147], ["P", "1b", 0.3154, 0.5, 0.6326], ["P", "1b", 1.0474, 0.5, 0.1255], ["O", "1a", 0.1754, 0, 0.3375], ["O", "1a", 0.2327, 0, 0.8408], ["O", "1a", 0.5949, 0, 0.6618], ["O", "1a", 0.7714, 0, 0.1658], ["O", "1b", 0.0908, 0.5, 0.2926], ["O", "1b", 0.2866, 0.5, 0.7855], ["O", "1b", 0.6205, 0.5, 0.5841], ["O", "1b", 0.7329, 0.5, 0.1138], ["O", "2c", 0.1995, 0.2895, 0.0671], ["O", "2c", 0.1495, 0.3024, 0.5565], ["O", "2c", 0.7058, 0.2052, 0.8889], ["O", "2c", 0.7286, 0.216, 0.3925]], "relaxed_in": "r²SCAN", "starting_structure": "a calculated one from the Alexandria database"}, "ground_state": {"method": "r²SCAN", "program": "dft", "energy_above_hull_meV_per_atom": 86, "magnetic_order": "ferrimagnetic", "kind_of_order_is_decided_in_this_method": false}, "notes_on_the_results": {"notes": ["The plasma frequency is 1.06 eV along b, 0.70 along a and 0.02 along c, with a root mean square of 0.74.", "The resistivity times λ is 81.8 × 10⁻¹⁶ Ω m² along b, 199 along a and over 100000 along c, with a harmonic mean of 174. A product of over 999 isn't given as a value, since it is only rough, and the k-mesh's noise can make it far too low.", "The mean plasma frequency is 0.00 eV for the majority spin and 0.74 eV for the minority spin, which add in squares. In these sums the two spins have 0.00 and 0.07 states per eV and atom. With one relaxation time, the current's spin polarisation is 100%, in favour of the minority spin.", "A plasma frequency under 0.2 eV may be mostly the k-mesh's noise.", "In this method it has few carriers, whose number rests on a slight overlap of the bands, so these figures are only rough.", "The remaining notes are on the crystal's structure and ground state.", "The crystal's relaxation moved far from the starting structure.", "The magnetic order is undecided, since the lowest states are too close to rank with confidence."]}, "run_times": {"this_property": ["r²SCAN single point with band energies, 6 runs (24 atoms, 384 k-points, spin-polarised): from 98 s (bands at 84 k-points) to 2.9 min (bands at 320 k-points) on 16 vCPUs (AMD EPYC), summing to 15 min.", "BoltzTraP2, band interpolation and Boltzmann transport, 3 runs (24 atoms, 5 bands): from 3 s (84 irreducible k-points) to 4 s (592 irreducible k-points) on 4 vCPUs (AMD EPYC), summing to 11 s.", "Together these used 4.0 vCPU-hours."]}}